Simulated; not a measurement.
{"formula": "Cd2P2O7", "space_group": "P-1", "property": "Seebeck coefficient against doping and temperature", "of": {"carriers": "holes"}, "method": {"name": "Boltzmann equation at a constant relaxation time, on HSE06's bands with spin–orbit coupling, as our own script fitted them to its levels and r²SCAN's", "program": "The DFT code and BoltzTraP2 26.3.1", "known_error": "In our only tests with gaps over 1 eV in r²SCAN, on three oxides and TiCoSb, whose gaps reach 2.2 eV, it fell short of all 14 measured coefficients, typically by a third."}, "notes": ["BoltzTraP2 interpolated the bands from 303 k-points that symmetry leaves distinct, and misses further points near the edges by about 1 meV.", "Each mass is that of one parabolic band with as many holes and the same conductivity or Seebeck coefficient.", "The values without an axis are for grains of all orientations side by side. In so low a symmetry the axes are the conductivity's principal ones, which are found anew at each doping and temperature.", "While one sign of carrier conducts, the coefficient depends on how the relaxation time changes with energy, and not on its length. The second set of values has scattering in proportion to the density of states, which in doped crystals missed measurements by more, nearly always falling short, and sometimes had the wrong sign.", "Doping only moves the Fermi level in the static crystal's bands, which is crude at 10²¹ per cm³. Phonon drag and polarons are left out, and whether the crystal can be so doped or so heated isn't calculated.", "The remaining notes are on the crystal's structure and ground state.", "The gap in r²SCAN is typically 20 to 30% too narrow, by our tests."], "caution": "Some of these results are doubtful; see the notes after them.", "values": {"net_doping_per_cm3": [1e+18, 1e+19, 1e+20, 1e+21], "seebeck_coefficient_microvolt_per_K": {"300 K": [657, 459, 264, 102], "600 K": [748, 549, 352, 166], "900 K": [789, 591, 393, 198]}, "seebeck_coefficient_with_scattering_by_density_of_states_microvolt_per_K": {"300 K": [606, 408, 215, 47], "600 K": [687, 489, 292, 106], "900 K": [737, 539, 341, 150]}, "seebeck_coefficient_by_axis_microvolt_per_K": {"best conducting": {"300 K": [660, 462, 268, 109], "600 K": [755, 557, 360, 175], "900 K": [797, 598, 400, 205]}, "second": {"300 K": [654, 456, 261, 92], "600 K": [735, 536, 339, 148], "900 K": [773, 574, 376, 180]}, "third": {"300 K": [647, 448, 251, 86], "600 K": [740, 542, 345, 167], "900 K": [796, 598, 400, 211]}}, "conductivity_over_relaxation_time_1e18_per_ohm_m_s": {"300 K": [0.01, 0.1, 0.99, 8.7], "600 K": [0.0082, 0.082, 0.81, 7.3], "900 K": [0.0064, 0.064, 0.64, 5.8]}, "conductivity_over_relaxation_time_by_axis_1e18_per_ohm_m_s": {"best conducting": {"300 K": [0.018, 0.17, 1.7, 16], "600 K": [0.015, 0.15, 1.5, 14], "900 K": [0.012, 0.12, 1.2, 11]}, "second": {"300 K": [0.01, 0.1, 1.0, 8.7], "600 K": [0.008, 0.08, 0.78, 6.7], "900 K": [0.0059, 0.058, 0.58, 5.0]}, "third": {"300 K": [0.0021, 0.021, 0.2, 1.5], "600 K": [0.0015, 0.015, 0.15, 1.3], "900 K": [0.0012, 0.012, 0.12, 1.1]}}, "fermi_level_below_the_valence_band_top_eV": {"300 K": [-0.14, -0.08, -0.01, 0.09], "600 K": [-0.33, -0.21, -0.09, 0.05], "900 K": [-0.55, -0.37, -0.19, 0.0]}, "conductivity_mass_in_electron_masses": {"300 K": [2.8, 2.8, 2.9, 3.2], "600 K": [3.5, 3.5, 3.5, 3.9], "900 K": [4.4, 4.4, 4.4, 4.8]}, "seebeck_mass_in_electron_masses": {"300 K": [3.5, 3.5, 3.5, 3.7], "600 K": [3.6, 3.6, 3.6, 3.6], "900 K": [3.3, 3.3, 3.3, 3.2]}, "highest_power_factor_over_relaxation_time_1e10_W_per_m_K2_s": {"300 K": 9.4, "600 K": 20, "900 K": 23}, "doping_at_that_power_factor_per_cm3": {"300 K": 5e+20, "600 K": 1e+21, "900 K": 1e+21}, "seebeck_coefficient_at_that_power_factor_microvolt_per_K": {"300 K": 144, "600 K": 166, "900 K": 198}, "gap_of_these_bands_eV": 4.74}, "structure": {"cell": {"a": 6.623, "b": 6.655, "c": 6.799, "alpha": 84.23, "beta": 64.85, "gamma": 82.2}, "sites": [["Cd", "2i", 0.1182, 0.1616, 0.2511], ["Cd", "2i", 0.2746, 0.3606, 0.6613], ["P", "2i", 0.2369, 0.6598, 0.2451], ["P", "2i", 0.3616, 0.8649, 0.8096], ["O", "2i", 0.0712, 0.8355, 0.3643], ["O", "2i", 0.1008, 0.5059, 0.2157], ["O", "2i", 0.2108, 0.7432, 0.7653], ["O", "2i", 0.2578, 0.0797, 0.8855], ["O", "2i", 0.3925, 0.568, 0.3492], ["O", "2i", 0.4006, 0.1377, 0.3676], ["O", "2i", 0.4035, 0.7476, 0.0137]], "relaxed_in": "r²SCAN", "starting_structure": "a calculated one from the Materials Project"}, "ground_state": {"method": "r²SCAN", "program": "dft", "energy_above_hull_meV_per_atom": 0, "magnetic_order": "none"}, "notes_on_the_results": {"notes": ["The bands are r²SCAN's, corrected by a fit to HSE06's own levels at 44 k-points. Near the edges the fit misses a point that is left out of it by about 2 meV, on average.", "The bands have a gap of 4.74 eV, against a gap of 3.56 eV in r²SCAN with spin–orbit coupling.", "Within 0.3 eV of their top, the valence bands have maxima at the zone-boundary point k = (0.5, 0.5, 0) (one valley) and at the zone-boundary point k = (0.5, 0.5, 0) (one valley, 0.12 eV lower). Here k is in the reciprocal axes of the conventional cell. Valleys with a barrier of under 15 meV between them count as one.", "The highest power factor is sought among the dopings of 10¹⁷ to 10²¹ per cm³ that give the coefficient the carriers' own sign, and leave the Fermi level within 0.5 eV of the gap. At 600 and 900 K it is still rising at one of those limits."]}, "run_times": {"this_property": ["r²SCAN+SOC single point with band energies, 7 runs (22 atoms, 36 k-points): from 25 s (bands at 14 k-points) to 1.7 min (bands at 66 k-points) on 16 vCPUs (Intel Xeon), summing to 5.8 min.", "Gaussian-process model of a hybrid's correction to the bands, 3 runs: 2 to 3 s each on 4 vCPUs (Intel Xeon), summing to 7 s.", "HSE06+SOC single point with band energies, 5 runs (22 atoms, 3×3×3 k-mesh, bands at 6 k-points, light settings): 1.8 to 2.5 min each on 32 vCPUs (Intel Xeon), summing to 10 min.", "BoltzTraP2, band interpolation and Boltzmann transport (22 atoms, 11 bands, 303 irreducible k-points): 7 s on 4 vCPUs (Intel Xeon).", "BoltzTraP2, band interpolation and search for valleys (22 atoms, 11 bands, 303 irreducible k-points): 4 s on 4 vCPUs (Intel Xeon).", "Together these used 7.1 vCPU-hours."]}}